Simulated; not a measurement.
{"formula": "Zr5NiSn3", "space_group": "P6_3/mcm", "property": "relaxed structure and formation energy", "method": {"name": "r²SCAN", "program": "dft", "known_error": "On alloys and other crystals with few anions or none in our tests, it missed measured formation enthalpies by 0.05 eV per atom and volumes by 1.5% on average. Its competing phases and elements may have used any of our builds. Put on one zero, their energies agreed within 0.13 meV per atom in nine of ten, but about one magnetic run in fifty ended in another state."}, "notes": ["A learned potential took the relaxation's first steps, and DFT finished it. No distortion of lower symmetry was looked for, except any that an order of spins or orbitals brings, so the crystal may be unstable against one.", "The values with spin–orbit coupling rest on a further run, with no atom moved. All the others leave it out.", "The hull is built from a list of measured and predicted phases of these elements, in the same method. Most of those were relaxed by a learned potential and then loosely by DFT, which in a few left the potential's cell as it was.", "In our tests the cohesive energies of 22 transition metals missed by 0.4 eV per atom on average, and a compound carries its elements' errors in proportion.", "The states at the Fermi level are averaged over about 0.1 eV.", "A label such as Zr1 counts that element's sites, in the structure's order.", "The formation energy is relative to ω-Zr (lower in r²SCAN than its usual form), ferromagnetic fcc Ni and grey Sn.", "Our list of phases has no other structure of this formula, so none was compared.", "r²SCAN puts grey tin, the reference for Sn, about 0.1 eV per atom too far below white tin, the metal (against the real difference in Mehl et al., arXiv:2010.07168). So a metal's formation energy can be about 0.1 eV too high for each Sn atom, as our fit to measured intermetallics also finds, with a wide scatter. That changes its energy above the hull only where elemental Sn is a competing phase."], "structure": {"cell": {"a": 8.64, "c": 5.854}, "sites": [["Zr", "4d", "1/3", "2/3", 0], ["Zr", "6g", 0.2519, 0, 0.25], ["Ni", "2b", 0, 0, 0], ["Sn", "6g", 0.608, 0, 0.25]], "relaxed_in": "r²SCAN", "before_relaxation": {"source": "a calculated one from the Open Quantum Materials Database", "space_group": "P6_3/mcm", "cell": {"a": 8.67, "c": 5.875}, "sites": [["Zr", "4d", "1/3", "2/3", 0], ["Zr", "6g", 0.2541, 0, 0.25], ["Ni", "2b", 0, 0, 0], ["Sn", "6g", 0.6086, 0, 0.25]]}}, "values": {"formation_energy_eV_per_atom": -0.615, "energy_above_hull_meV_per_atom": 27, "cohesive_energy_eV_per_atom": 5.38, "band_gap_eV": 0.0, "states_at_fermi_level_per_eV_per_atom": 0.89, "unenhanced_sommerfeld_coefficient_mJ_per_K2_per_mol_of_atoms": 2.09, "density_g_per_cm3": 7.64, "volume_Å3_per_atom": 21.03, "magnetic_order": "none", "formation_energy_with_spin_orbit_eV_per_atom": -0.617, "band_gap_with_spin_orbit_eV": 0.0, "states_at_fermi_level_with_spin_orbit_per_eV_per_atom": 0.89, "dimensions_of_bonding": 3, "is_polar": false, "nearest_neighbours_Å": {"Zr–Ni": 2.62, "Zr–Zr": 2.93, "Zr–Sn": 2.97}, "neighbours": {"Zr1": "8 Zr (2 at 2.93 and 6 at 3.60 Å) and 6 Sn at 3.04 Å", "Zr2": "2 Ni at 2.62 Å (68° apart), 5 Sn (2 at 2.97, 1 at 3.08 and 2 at 3.17 Å) and 8 Zr (4 at 3.60 and 4 at 3.65 Å)", "Ni": "6 Zr at 2.62 Å and 2 Ni at 2.93 Å", "Sn": "9 Zr at 2.97 to 3.17 Å and 2 Sn at 3.47 Å"}, "shortest_distances_of_other_pairs_Å": {"Ni–Sn": 3.69}, "lowest_mixture_of_other_formulas": [{"formula": "Zr5Sn3", "space_group": "P6_3/mcm", "share_of_atoms": 0.711, "formation_energy_eV_per_atom": -0.633, "structure_is_from": "the Materials Project"}, {"formula": "ZrNiSn", "space_group": "F-43m", "share_of_atoms": 0.2, "formation_energy_eV_per_atom": -0.754, "structure_is_from": "the Materials Project"}, {"formula": "ZrNi", "space_group": "Cmcm", "share_of_atoms": 0.089, "formation_energy_eV_per_atom": -0.456, "structure_is_from": "the Materials Project"}], "energy_above_that_mixture_meV_per_atom": 27}, "notes_on_the_results": {"notes": ["The relaxed crystal is itself among the listed phases, one from OQMD.", "No lower state came from starting with parallel or opposed spins."]}, "run_times": {"relaxation_and_ground_state": ["The learned potential PET-OMat, first guess at the structure, which DFT may not use (18 atoms): 10 s on 4 vCPUs (Intel Xeon).", "r²SCAN single point, 17 runs (18 atoms): from 18 s (96 k-points, light settings) to 6.2 min (96 k-points, spin-polarised, light settings) on 4 vCPUs, summing to 28 min.", "r²SCAN single point (18 atoms, 96 k-points, spin-polarised, light settings): 4 s on one H100 GPU.", "r²SCAN relaxation, 2 runs (18 atoms): 24 s (324 k-points, 3 steps) and 36 s (175 k-points, 4 steps) on 4 vCPUs.", "r²SCAN single point with band energies (18 atoms, 175 k-points, bands at 78 k-points): 31 s on 4 vCPUs (AMD EPYC 9R45).", "r²SCAN single point with density of states (18 atoms, 80 k-points, 640-point k-mesh for the density of states): 8 s on 16 vCPUs (AMD EPYC).", "r²SCAN+SOC single point with density of states (18 atoms, 80 k-points, 640-point k-mesh for the density of states): 45 s on 16 vCPUs (AMD EPYC).", "Together these used 2.2 vCPU-hours and 4 s of an H100."]}}